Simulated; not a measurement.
{"formula": "AgTe2Se", "space_group": "I4mm", "property": "optical response and colour of a metal", "method": {"name": "r²SCAN+rVV10", "program": "dft", "known_error": "In our tests on 21 metals, its reflectance near 633 nm missed the measured one by 4 percentage points in the median, but by 19 to 28 in copper, TiN and AuAl₂, and in an earlier test by 38 in VN."}, "notes": ["The spectrum is that of independent particles, without local fields or spin–orbit coupling. The free electrons' damping isn't calculated, but taken as 0.1 eV. The transitions between bands are smeared by 0.1 eV, and their lifetimes, which would smooth peaks and dips, are left out.", "A reflectance is a flat surface's at normal incidence, and the colour is that of its mirror reflection in daylight. They and ε are means over polarisations. The film is free-standing and has that mean ε, and the sunlight is AM1.5G. The sphere is far smaller than the wavelength, and a value for a range is a mean over photon energy. The dip is the lowest clear local minimum from 390 to 750 nm, and its place is only rough.", "r²SCAN+rVV10 puts the filled d bands of Ag too high, so any transitions from them begin too low, in a true metal by some tenths of an eV.", "The lowest plasmon is taken as the first energy at which ε₁ rises through zero with an ε₂ under 2, or under 5 if that zero is sharp. The strongest peak of energy loss can lie far higher. Over 8 eV ε₁ often grazes zero, so the plasmon can be many eV wide, and another zero could have counted. Its energy hasn't been tested against measurement."], "values": {"unscreened_plasma_energy_of_free_electrons_eV": 5.52, "least_unscreened_plasma_energy_over_polarisations_eV": 2.74, "polarisation_of_plasmon_and_onset": "across c", "lowest_plasmon_eV": 16.49, "interband_onset_eV": null, "reflectance_percent": {"450 nm": 77, "550 nm": 70, "633 nm": 77, "650 nm": 78}, "permittivity_at_633_nm": {"ε1": -6.2, "ε2": 24}, "dip_in_reflectance": {"wavelength_nm": 560, "reflectance_percent": 70}, "interband_ε2": {"0.5 eV": 192, "0.75 eV": 37, "1 eV": 17, "1.25 eV": 14, "1.5 eV": 18, "2 eV": 23, "3 eV": 7.9, "5 eV": 3.9}, "plasmonic_quality_−ε1/ε2_at_633_nm": 0.26, "colour_CIELAB": {"L*": 88, "a*": 3, "b*": -3, "C*": 4}, "sunlight_absorbed_by_an_opaque_piece_percent": 23, "daylight_through_a_10_nm_film_percent": 16, "width_of_hyperbolic_range_eV": 0.96, "absorption_of_a_small_sphere_in_water_um2_per_um3": {"400 to 700 nm": 16, "700 to 1350 nm": 1.3}, "mean_interband_ε2_from_800_to_2500_nm": 35}, "structure": {"cell": {"a": 4.188, "c": 11.712}, "sites": [["Ag", "2a", 0, 0, 0], ["Te", "2a", 0, 0, 0.2553], ["Te", "2a", 0, 0, 0.5021], ["Se", "2a", 0, 0, 0.7562]], "relaxed_in": "r²SCAN+rVV10", "starting_structure": "a calculated one from the Alexandria database"}, "ground_state": {"method": "r²SCAN+rVV10", "program": "dft", "energy_above_hull_meV_per_atom": 39, "magnetic_order": "none"}, "notes_on_the_results": {"notes": ["The free electrons' plasma energy is 5.52 eV (6.5 across c and 2.7 along c). The plasmon is given for light polarised across c, where the crystal conducts best. That polarisation's ε₁ first rises through zero at 6.33 eV, but with an ε₂ of 2.5 that is too damped to count as a plasmon. With such a loss a zero counts only if its width is under a fifth of its energy, and this one's width is 1.50 eV. The lowest zero that is sharp, or has little loss, is the plasmon at 16.49 eV.", "Up to 8 eV, the mean ε₂ of the transitions between bands has local peaks of 307 at 0.4 eV and 27 at 2.2 eV. For light polarised across c, the ε₂ of the transitions between bands is already over 1 at 0.3 eV, the lowest energy that is looked at, so no onset is given. A clear window, in which it stays under 1 just above the plasmon, is looked for only where the plasmon lies under 5 eV.", "At 633 nm, by axis, ε is −15 + 6.8i across c and 11 + 58i along c. Depending on the polarisation, it reflects 82% across c and 67% along c, a contrast of 15 points.", "Between 0.5 and 5 eV, a small sphere of it in water absorbs with its most prominent peak at 3.36 eV, where its cross-section for each volume is 77 μm² per μm³ and ε is −3.5 + 3.3i for the polarisation that absorbs most. By 5 eV that cross-section has risen further, to 149. The sphere's plasmon needs ε₁ near −3.5 and a small ε₂.", "From 0.59 eV to 1.55 eV the crystal is hyperbolic: ε₁ is negative for one polarisation and positive for another, and in both larger in size than ε₂. The loss matters least at 0.96 eV, where ε is −94 + 28i across c and 33 + 11i along c. Its lower end is set by the positive ε₁, and just beyond it ε is 13 + 14i along c. Its upper end is set by the positive ε₁, and just beyond it ε is 47 + 47i along c."]}, "run_times": {"this_property": ["r²SCAN+rVV10 single point with independent-particle optics (4 atoms, 576 k-points, 64 bands, k·p interpolation between the k-points): 49 s on 4 vCPUs (AMD EPYC)."]}}